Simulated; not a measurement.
{"formula": "BaMo0.25W0.75O4", "space_group": "I4_1/a", "property": "random alloy", "of": {"alloy": "BaMo1-xWxO4", "x": 0.75}, "method": {"name": "r²SCAN on a special quasirandom cell of 120 atoms, at 0 K and without the entropy of mixing; the gap is HSE06's without spin–orbit coupling, self-consistent on one k-point, plus what a dense mesh adds in the end members, and with degenerate band edges averaged", "program": "The DFT code, and icet 4.0 for the arrangement"}, "notes": ["In our tests two codes' mixing energies differed by up to 1.3 meV per atom, which here would be 0.04 eV in the interaction parameter.", "The distances are means over each shared site's 4 nearest atoms.", "The formation energy is relative to bcc Ba, bcc Mo, bcc W and O₂ molecules."], "caution": "Some of these results are doubtful; see the notes after them.", "structure": {"origin_choice": 2, "cell": {"a": 5.638, "c": 12.696}, "sites": [["Ba", "4a", 0, 0.25, 0.125], [{"Mo": 0.25, "W": 0.75}, "4b", 0, 0.25, 0.625], ["O", "16f", 0.1241, 0.0193, 0.7033]], "relaxed_in": "r²SCAN", "starting_structure": "one between the relaxed BaMoO4 and BaWO4, both begun in the structure of BaMoO4, which is a measured one from the Crystallography Open Database"}, "values": {"band_gap_eV": 5.75, "band_gap_with_spin_orbit_eV": 5.72, "gap_type": null, "bowing_at_this_x_eV": null, "end_members_gaps_in_this_structure_eV": {"BaMoO4": 5.59, "BaWO4": 6.34}, "mixing_energy_meV_per_atom": 0.1, "interaction_parameter_eV_per_shared_site": 0.002, "formation_energy_eV_per_atom": -2.847, "density_g_per_cm3": 5.98, "volume_Å3_per_atom": 16.81, "volume_above_vegards_law_percent": 0.0, "mean_nearest_neighbour_distances_Å": {"Mo–O": 1.77, "W–O": 1.78}}, "ground_state": {"method": "r²SCAN", "program": "dft", "energy_above_hull_meV_per_atom": 0}, "notes_on_the_results": {"notes": ["The conduction bottom has only 24% of its weight at Γ, unlike an end member's, so the gap counts as neither direct nor indirect. It may be narrower in a larger cell.", "The gap with spin–orbit coupling is HSE06's, less the 0.03 eV that the coupling takes from r²SCAN's gap in this cell.", "The bowing has no value, since a band edge is unlike the end members'. Taken as they stand, the gaps would give 2.30 eV.", "The structure is the supercell's average, in BaMoO4's symmetry, and the atoms lie up to 0.02 Å from its sites. A learned potential took the relaxation's first steps, and DFT finished it."], "on_the_method": {"known_error": "In our tests on 35 oxides of early transition metals to which it gave over 4 eV, HSE06's gap was always wider than the measured one, mostly an edge of absorption, by 1.0 eV on average."}}, "run_times": {"this_property": ["r²SCAN single point, 2 runs (12 atoms): 10 s (4×4×4 k-mesh, spin-polarised) and 10 s (200 k-points) on 4 vCPUs (Intel Xeon).", "r²SCAN relaxation (12 atoms, 4×4×4 k-mesh, 5 steps): 11 s on 4 vCPUs (Intel Xeon).", "r²SCAN single point with band energies, 2 runs (12 atoms, 4×4×4 k-mesh): 8 s (bands at 3 k-points) and 12 s (bands at 44 k-points) on 4 vCPUs (Intel Xeon).", "The learned potential PET-MAD, first guess at the structure, which DFT may not use (12 atoms): 10 s on 4 vCPUs (AMD EPYC).", "r²SCAN single point, 4 runs (12 atoms): from 6 s (4×4×4 k-mesh, spin-polarised) to 10 s (80 k-points) on 4 vCPUs (AMD EPYC), summing to 29 s.", "r²SCAN relaxation (12 atoms, 4×4×4 k-mesh, 5 steps): 8 s on 4 vCPUs (AMD EPYC).", "r²SCAN relaxation (120 atoms, 2×2×2 k-mesh, 4 steps): 67 s on 16 vCPUs (AMD EPYC).", "r²SCAN single point with band energies, 4 runs (12 atoms): from 3 s (10 k-points, bands at 4 k-points) to 8 s (4×4×4 k-mesh, bands at 44 k-points) on 4 vCPUs (AMD EPYC), summing to 19 s.", "r²SCAN single point with band energies (120 atoms, 1 k-point, bands at 10 k-points): 2.0 min on 16 vCPUs (Intel Xeon).", "The learned potential PET-MAD, relaxations of the shaken end members, with the choice of their supercell (120 atoms): 59 s on 4 vCPUs (AMD EPYC).", "HSE06 single point with band energies, 4 runs (12 atoms, bands at 4 k-points): from 7 s (32 k-points) to 19 s (10 k-points) on 16 vCPUs, summing to 45 s.", "icet and the learned potential PET-MAD, search for a special quasirandom structure, and its relaxation to start DFT from (120 atoms): 43 s on 4 vCPUs (AMD EPYC).", "r²SCAN+SOC single point with band energies, 2 runs (12 atoms, 10 k-points, bands at 4 k-points): 8 s each on 4 vCPUs (AMD EPYC).", "r²SCAN+SOC single point with band energies (120 atoms, 1 k-point, bands at 1 k-point): 66 s on 16 vCPUs (AMD EPYC).", "HSE06 single point with unfolded bands (120 atoms, 1 k-point, bands at 4 k-points): 26 min on 16 vCPUs (AMD EPYC).", "Together these used 8.5 vCPU-hours.", "Its runs, timed or not, include those on its pure end members."]}}